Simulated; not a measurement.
{"formula": "BaPd4In4", "space_group": "I4/m", "property": "electric field gradients and quadrupole couplings", "method": {"name": "r²SCAN", "program": "our DFT code", "known_error": "In our tests on 74 crystals, 83 quadrupole couplings of various elements lay typically 10% from the measured ones, and within 25% four times in five, though small ones can be far off."}, "notes": ["The gradients are for atoms at rest. Vzz is the tensor's principal value of largest size. A coupling is the size of eQVzz/h, for the isotope's tabulated quadrupole moment Q (Stone, IAEA, INDC(NDS)-0833, 2021).", "Spin–orbit coupling is left out, which can move the gradients at and beside In. In our tests it moved some heavy elements' by next to nothing, and Bi's in Bi₂Se₃ by over half.", "The gradient at Pd is what is left of large parts that cancel. In our repeats of gradients over 0.3 × 10²¹ V/m² that passed our other checks, our DFT code's and VASP's sizes differed by over a quarter at 3 of 36 sites of Pd and 12 of 55 of Pt."], "caution": "Some of these results are doubtful; see the notes after them.", "values": {"sites": {"Ba": {"Vzz_1e21_V_per_m2": 11.0, "asymmetry": 0.0, "isotope": "137Ba", "quadrupole_coupling_size_MHz": 62.5, "highest_NQR_line_MHz": 31.3}, "Pd": {"Vzz_1e21_V_per_m2": 8.14, "asymmetry": 0.01, "isotope": "105Pd", "quadrupole_coupling_size_MHz": 130, "highest_NQR_line_MHz": 39.0}, "In": {"Vzz_1e21_V_per_m2": 8.13, "asymmetry": 0.08, "Vzz_axis": "at right angles to c", "isotope": "115In", "quadrupole_coupling_size_MHz": 152, "highest_NQR_line_MHz": 25.3}}}, "structure": {"cell": {"a": 9.294, "c": 5.016}, "sites": [["Ba", "2a", 0, 0, 0], ["Pd", "8h", 0.1823, 0.3165, 0], ["In", "8h", 0.1235, 0.6067, 0]], "relaxed_in": "r²SCAN", "starting_structure": "a calculated one from the Alexandria database"}, "ground_state": {"method": "r²SCAN", "program": "our DFT code", "energy_above_hull_meV_per_atom": 101, "magnetic_order": "none"}, "notes_on_the_results": {"notes": ["Among the atoms of In, Vzz lies along 2 different directions.", "By Löwdin's projections, In's p orbital along the axis of Vzz holds 0.66 electrons, and the two across it 0.71 each on average. These counts move charge from anions to cations, so they compare only between sites with like neighbours, and to about 0.03 electron. In our tests an imbalance of under 0.2 electron followed the gradient poorly.", "At Ba and Pd, a coarser mesh of k-points may change the gradient by up to a quarter, or by 0.04 × 10²¹ V/m² where it is small.", "The remaining notes are on the crystal's structure and ground state.", "The crystal's relaxation began in space group P4_2/n with 18 atoms in the primitive cell, and ended within 0.03 Å of the higher symmetry of space group I4/m."]}, "run_times": {"this_property": ["Our DFT code, r²SCAN single point with electric field gradients, 2 runs (9 atoms): 21 s (1,029 k-points) and 29 s (2,048 k-points) on 16 vCPUs (Intel Xeon).", "Our DFT code, r²SCAN single point (9 atoms, 500 k-points): 46 s on 4 vCPUs (Intel Xeon).", "Together these used 16 vCPU-minutes."]}}